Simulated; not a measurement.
{"formula": "Fe3Al2Si3O12", "space_group": "Ia-3d", "property": "the elastic constants, and the bulk, shear and Young's moduli", "method": {"name": "small strains, starting from the crystal as relaxed in vdW-DF2", "program": "VASP 6.6.1", "run_in": "vdW-DF2", "as_run": ["VASP strained the relaxed crystal, in vdW-DF2."], "in_general": "The cell is strained slightly along each independent direction, its atoms are relaxed, and the elastic constants are read from the stresses, in the ground state's own method and magnetic order. The moduli are Hill's means for a dense polycrystal at 0 K. They say how a perfect crystal gives at first, and nothing of when it yields or breaks. Our DFT code, VASP or ABINIT gives the forces and stresses, and our own scripts fit the constants to them. Outside our DFT code they also relax the atoms, and they correct VASP's stress for its cutoff."}, "notes": ["VASP strained the relaxed crystal, in vdW-DF2."], "structure": {"cell": {"a": 11.796}, "sites": [["Fe", "24c", 0.125, 0, 0.25], ["Al", "16a", 0, 0, 0], ["Si", "24d", 0.375, 0, 0.25], ["O", "96h", 0.0339, 0.0462, 0.6529]], "relaxed_in": "vdW-DF2", "starting_structure": "a measured one from the Crystallography Open Database"}, "values": {"bulk_modulus_in_GPa": null, "shear_modulus_in_GPa": null, "Young's_modulus_in_GPa": null}, "notes_on_the_results": {"notes": ["Stiffness: no result. A strained cell's calculation didn't finish."]}, "run_times": {"this_calculation": ["The learned potential PET-OMat, finite-difference Hessian to precondition DFT's relaxation (80 atoms): 32 s on 4 vCPUs (AMD EPYC).", "VASP, vdW-DF2 relaxation in a fixed cell for the elastic constants, unfinished (80 atoms, 5×5×5 k-mesh, spin-polarised): 5.0 h on 32 vCPUs (AMD EPYC).", "Together these used 160 vCPU-hours."]}}